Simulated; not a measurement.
{"formula": "PtSnP", "space_group": "P2_1/c", "property": "orbital make-up of the electronic states", "method": {"name": "r²SCAN, with Löwdin's projections of the states", "program": "our DFT code", "known_error": "In our tests on 61 crystals, our DFT code and VASP agreed within 0.05 eV on a centre and 1 point on a share nine times in ten, but another choice of orbitals often changes a share by 10 to 60% of itself, and typically moves a centre by 0.1 eV, or by 0.3 for an early metal's d and 0.7 for a metal's p."}, "notes": ["Our DFT code projects the states on free atoms' orbitals, made orthogonal by Löwdin's method, and our own script averages over energy, so counts and shares are approximate.", "A shell's centre is the mean energy of the middle 80% of its filled states, over all its element's atoms, and its marks are the means around their 10% and 90% points. Its count includes its share of the bonds, so a formally empty shell has one too.", "Energies are from the Fermi level, and states are counted down to −12 eV, or −17 for Sn 5s, Sn 5p and P 3p. A shell may have gaps between its marks, so its centre is a mean and needn't be a level. Weight in a distant band can pull a mark far out, and the centre too.", "Densities of states are of both spins, and are converged to about 5%, except beside narrow peaks and in dips. Those at the Fermi level are averaged over about 0.1 eV, so beside a steep edge they take in its tail.", "The rest of the states lies in shells that aren't named, such as most elements' outer s, or in no orbital, as between the atoms. Most metals' empty p shells aren't projected on, so their neighbours' counts and shares take in part of that weight.", "These states are calculated without spin–orbit coupling, which would split Pt 5d and Sn 5p."], "caution": "The crystal's structure or ground state is in some doubt; see the notes after the results.", "structure": {"cell": {"a": 6.33, "b": 6.295, "c": 6.351, "beta": 113.52}, "sites": [["Pt", "4e", 0.2058, 0.0175, 0.2037], ["Sn", "4e", 0.3425, 0.6265, 0.1404], ["P", "4e", 0.153, 0.1327, 0.8256]], "relaxed_in": "r²SCAN", "starting_structure": "a calculated one from the Alexandria database"}, "values": {"filled_shells": {"Pt 5d": {"electrons_per_atom": 8.8, "centre_eV": -4.56, "lower_mark_eV": -6.8, "upper_mark_eV": -2.5}, "Sn 5s": {"electrons_per_atom": 1.5, "centre_eV": -7.38, "lower_mark_eV": -10.3, "upper_mark_eV": -2.9}, "Sn 5p": {"electrons_per_atom": 2.4, "centre_eV": -3.68, "lower_mark_eV": null, "upper_mark_eV": -0.9}, "P 3p": {"electrons_per_atom": 3.6, "centre_eV": -4.12, "lower_mark_eV": -7.5, "upper_mark_eV": -1.0}}, "states_at_the_fermi_level_per_eV_per_atom": 0.025, "mean_states_per_eV_per_atom_in_ranges_from_the_fermi_level": {"−1.5 to 0 eV": 0.36, "−0.3 to 0 eV": 0.057, "0 to 0.3 eV": 0.097, "0 to 1.5 eV": 0.28}, "shares_at_the_fermi_level_percent": {"P 3p": 40, "Pt 5d": 30, "Sn 5p": 21, "Sn 5s": 3, "the rest": 7}, "states_at_the_fermi_level_per_eV_per_atom_of_its_element": {"Pt 5d": 0.022, "Sn 5s": 0.003, "Sn 5p": 0.015, "P 3p": 0.03}}, "ground_state": {"method": "r²SCAN", "program": "our DFT code", "energy_above_hull_meV_per_atom": 62, "magnetic_order": "none"}, "notes_on_the_results": {"notes": ["Part of Sn 5p lies far down, among the s bands, which pull its lower mark down to −9.2 eV, so that isn't given as a value.", "Within 1.5 eV of the Fermi level the density of states, per eV and atom and averaged over about 0.1 eV, is highest (0.55) at −1.30 eV. Within 1.5 eV of the Fermi level it is lowest (0.019) at −0.05 eV.", "The remaining notes are on the crystal's structure and ground state.", "The ground state's bands, in r²SCAN, touch or overlap only slightly, and that functional can close a real gap."]}, "run_times": {"this_property": ["Our DFT code, r²SCAN single point with density of states (12 atoms, 5×5×5 k-mesh, 1,452-point k-mesh for the density of states): 38 s on 16 vCPUs (AMD EPYC)."]}}